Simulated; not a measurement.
{"formula": "VOF3", "space_group": "P2_1/c", "property": "point defect", "of": {"defect": "O vacancy"}, "method": {"name": "HSE06 supercell at one k-point, with the atoms held where r²SCAN+rVV10 left them after a search in PBEsol, and corrected for its size", "program": "VASP 6.6.1, with our DFT code for the band gap and the permittivities, and pydefect 0.10.1 for the correction", "known_error": "Seven anion vacancies' levels were 0.5 eV from measured ones on average."}, "notes": ["Charges from +2 to 0 were calculated, in a supercell of 80 atoms whose images lie 10.7 Å apart. There, at one mean-value k-point, away from Γ, VASP relaxed six defect structures with PBEsol, and then, with r²SCAN+rVV10, the best at each charge that the defect held. A relaxation stops, often at its first step in the second functional, once it is predicted to gain under 4 meV more in the first or 8 meV in the second, and that gain is counted. One that runs out of steps may have up to 50 meV left. The size correction (after Kumagai and Oba) uses a static permittivity of 3.7 to 6.4 by axis.", "Each charge's spin was chosen at a k-point that splits degenerate levels, and in PBEsol unless another came close there, so a higher one may be the true one.", "In such a compound of V, HSE06's gap may be too wide as well as too narrow, and the levels' depths err with it.", "The remaining notes are on the crystal's structure and ground state.", "In our tests on thirteen oxides of pentavalent V, the gap in r²SCAN was from 13% narrower than the measured one to 30% wider, and more often wider."], "caution": "Some of these results are doubtful; see the notes after them.", "values": {"host_band_gap_eV": 5.4, "stable_charges": [2, 1, 0], "further_charges_may_be_stable": true, "transition_levels": [{"charges": "+2/+1", "above_valence_band_eV": 0.55, "below_conduction_band_eV": 4.85}, {"charges": "+1/0", "above_valence_band_eV": 3.36, "below_conduction_band_eV": 2.04}]}, "structure": {"cell": {"a": 5.483, "b": 4.991, "c": 9.255, "beta": 91.19}, "sites": [["V", "4e", 0.1746, 0.0836, 0.3758], ["O", "4e", 0.3029, 0.1664, 0.9406], ["F", "4e", 0.0478, 0.2066, 0.2102], ["F", "4e", 0.1537, 0.6365, 0.0458], ["F", "4e", 0.4105, 0.6105, 0.8146]], "relaxed_in": "r²SCAN+rVV10", "starting_structure": "a measured one from the Crystallography Open Database"}, "ground_state": {"method": "r²SCAN+rVV10", "program": "our DFT code", "energy_above_hull_meV_per_atom": 0, "magnetic_order": "none"}, "notes_on_the_results": {"notes": ["VASP then ran HSE06 on three of the defect's structures and on the perfect cell, with the atoms held. Those are the states that were stable in r²SCAN or might become so, and the hybrid hasn't tested any other charge. The valence-band top is the perfect cell's highest level, moved by r²SCAN's step from its k-point to the true top, and the gap of 5.4 eV is HSE06's by our DFT code.", "As the Fermi level rises through the gap, the defect's charge goes from +2 to +1, then 0. (+2/+1) lies 0.55 eV above the valence-band top and 4.85 eV below the conduction-band bottom. (+1/0) lies 3.36 eV above the valence-band top and 2.04 eV below the conduction-band bottom. No negative state was found to be stable in the gap.", "Counting from the valence-band top, the study from r²SCAN+rVV10's energies, in the same gap, has (+2/+1) at 1.26 eV; (+1/0) at 3.51 eV.", "At a charge of +2, its nearest V (at first 1.55 Å away) moves about 0.65 Å outwards. At a charge of +1, with one unpaired electron and 90% of the atoms' spin on one V, its nearest V (at first 1.55 Å away) moves about 0.55 Å outwards. At a charge of 0, with two unpaired electrons and 93% of the atoms' spin on one V, its nearest V (at first 1.55 Å away) moves about 0.45 Å outwards.", "At a charge of 0, HSE06 leaves a force of 1.2 eV/Å, net of any in the perfect cell, on an atom, so that state might gain up to some tenths of an eV by relaxing.", "No run was made at a negative charge, since the search stops where PBEsol shows no level of the defect's own for more electrons, so such a state isn't ruled out."]}, "run_times": {"this_property": ["Our DFT code, r²SCAN single point (20 atoms, 36 k-points): 10 s on 4 vCPUs (AMD EPYC).", "Our DFT code, r²SCAN single point (20 atoms, 150 k-points): 8 s on 16 vCPUs (AMD EPYC).", "Our DFT code, r²SCAN single point with band energies, 2 runs (20 atoms, 36 k-points): 7 s (bands at 46 k-points) and 9 s (bands at 93 k-points) on 16 vCPUs (AMD EPYC).", "Our DFT code, r²SCAN single point with band energies (20 atoms, 72 k-points, bands at 4 k-points): 16 s on 4 vCPUs (AMD EPYC).", "Our DFT code, HSE06 single point with band energies (20 atoms, 24 k-points, bands at 5 k-points): 71 s on 16 vCPUs (AMD EPYC).", "Our DFT code, r²SCAN DFPT Γ-point phonons, permittivity and Born charges with their ground state (20 atoms, 36 k-points, further k-points of its own for the field's response): 46 s on 16 vCPUs (AMD EPYC).", "pydefect, finite-size charge corrections, 8 runs: 2 to 3 s each on 4 vCPUs, summing to 20 s.", "Its runs, timed or not, include those on the perfect crystal, and the semilocal search for the defect's structures."]}}